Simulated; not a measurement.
{"formula": "NbVAs2", "space_group": "Pnma", "property": "relaxed structure and formation energy", "method": {"name": "r²SCAN", "program": "dft", "known_error": "On magnetic metals in our tests, it missed measured formation enthalpies by 0.08 eV per atom and volumes by 2% on average. Its competing phases and elements may have used any of our builds. Put on one zero, their energies agreed within 0.13 meV per atom in nine of ten, but about one magnetic run in fifty ended in another state."}, "notes": ["A learned potential took the relaxation's first steps, and DFT finished it. No distortion of lower symmetry was looked for, except any that an order of spins or orbitals brings, so the crystal may be unstable against one.", "The hull is built from a list of measured and predicted phases of these elements, in the same method. Most of those were relaxed by a learned potential and then loosely by DFT, which in a few left the potential's cell as it was.", "In our tests the cohesive energies of 22 transition metals missed by 0.4 eV per atom on average, and a compound carries its elements' errors in proportion.", "A label such as As1 counts that element's sites, in the structure's order.", "The formation energy is relative to bcc Nb, bcc V and black As (not its usual form).", "Our list of phases has no other structure of this formula, so none was compared."], "caution": "Some of these results are doubtful; see the notes after them.", "values": {"formation_energy_eV_per_atom": -0.643, "energy_above_hull_meV_per_atom": 83, "cohesive_energy_eV_per_atom": 4.85, "band_gap_eV": 0.0, "states_at_fermi_level_per_eV_per_atom": 0.12, "unenhanced_sommerfeld_coefficient_mJ_per_K2_per_mol_of_atoms": 0.28, "density_g_per_cm3": 7.33, "volume_Å3_per_atom": 16.63, "magnetic_order": "antiferromagnetic", "kind_of_order_is_decided_in_this_method": true, "net_moment_μB_per_formula_unit": 0.0, "dimensions_of_bonding": 3, "is_polar": false, "nearest_neighbours_Å": {"V–As": 2.45, "Nb–As": 2.64}, "neighbours": {"Nb": "7 As (2 at 2.64, 4 at 2.67 and 1 at 2.85 Å), 3 V (1 at 3.09, 1 at 3.21 and 1 at 3.23 Å) and 2 Nb at 3.43 Å", "V": "5 As (1 at 2.45, 2 at 2.49 and 2 at 2.57 Å), 2 V at 2.82 Å and 3 Nb (1 at 3.09, 1 at 3.21 and 1 at 3.23 Å)", "As1": "2 V at 2.49 Å and 4 Nb (2 at 2.64 and 2 at 2.67 Å)", "As2": "3 V (1 at 2.45 and 2 at 2.57 Å) and 3 Nb (2 at 2.67 and 1 at 2.85 Å)"}, "lowest_mixture_of_other_formulas": [{"formula": "NbAs", "space_group": "I4_1md", "share_of_atoms": 0.5, "formation_energy_eV_per_atom": -0.792, "structure_is_from": "the Materials Project"}, {"formula": "VAs", "space_group": "Cmcm", "share_of_atoms": 0.5, "formation_energy_eV_per_atom": -0.658, "structure_is_from": "the Materials Project"}], "energy_above_that_mixture_meV_per_atom": 83}, "structure": {"cell": {"a": 5.974, "b": 3.432, "c": 12.975}, "sites": [["Nb", "4c", -0.0034, 0.25, 0.1661], ["V", "4c", 0.0084, 0.25, 0.4136], ["As", "4c", 0.1691, 0.25, 0.6994], ["As", "4c", 0.1919, 0.25, 0.9658]], "relaxed_in": "r²SCAN", "before_relaxation": {"source": "a calculated one from the Open Quantum Materials Database", "space_group": "Pnma", "cell": {"a": 5.935, "b": 3.442, "c": 12.961}, "sites": [["Nb", "4c", 0.0011, 0.25, 0.1681], ["V", "4c", 0.0088, 0.25, 0.4189], ["As", "4c", 0.1592, 0.25, 0.6969], ["As", "4c", 0.1901, 0.25, 0.964]]}}, "notes_on_the_results": {"notes": ["The states at the Fermi level are averaged over about 0.1 eV. Its bands overlap so little that this average may be what gives it most of them, so they and the Sommerfeld coefficient are only rough.", "Through its 7 As, Nb shares faces with 2 Nb and 1 V, edges with 4 Nb and 2 V, and corners with 4 Nb and 10 V. Through its 5 As, V shares a face with 1 Nb, edges with 2 Nb and 4 V, and corners with 10 Nb.", "Only some starts reach its moments, and DFT often gives such a metal moments that the real one lacks, so this one's may not be real.", "It has no gap, as the valence and conduction bands overlap, by at least 0.05 eV.", "Its bands, in r²SCAN, touch or overlap only slightly, and that functional can close a real gap."]}, "run_times": {"relaxation_and_ground_state": ["The learned potential PET-OMat, first guess at the structure, which DFT may not use (16 atoms): 14 s on 4 vCPUs (AMD EPYC).", "r²SCAN single point, 5 runs (16 atoms): from 38 s (36 k-points, spin-polarised) to 66 s (32 k-points, spin-polarised) on 4 vCPUs (Intel Xeon), summing to 4.1 min.", "r²SCAN single point, 24 runs: from 10 s (16 atoms, 180 k-points, spin-polarised, light settings) to 3.4 min (32 atoms, 108 k-points, spin-polarised, light settings) on 16 vCPUs, summing to 20 min.", "r²SCAN relaxation, 6 runs: from 26 s (16 atoms, 160 k-points, spin-polarised, 5 steps) to 2.1 min (16 atoms, 160 k-points, spin-polarised, 10 steps) on 16 vCPUs, summing to 5.5 min.", "r²SCAN single point with band energies, 3 runs (16 atoms, 330 k-points, spin-polarised): from 40 s (bands at 62 k-points) to 2.3 min (bands at 177 k-points) on 16 vCPUs, summing to 4.2 min.", "Together these used 8.1 vCPU-hours."]}}